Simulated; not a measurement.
{"formula": "ZnIr2Te4", "space_group": "Fd-3m", "property": "lattice thermal conductivity", "of": {"temperature_K": 600}, "method": {"name": "the phonons' Boltzmann equation with three-phonon, four-phonon and isotope scattering, and wave-like tunnelling between branches, on forces from r²SCAN+rVV10", "program": "The DFT code, phono3py 4.13 and FourPhonon 1.3, with our own scripts for the force constants", "known_error": "In our test of r²SCAN near 300 K on 44 crystals that are bonded in three dimensions, it lay typically 13% above single crystals' measured values and 50% above polycrystals', and one in ten was off by a factor of 2."}, "notes": ["The crystal is taken as perfectly ordered, and any mixing of its elements on one kind of site, as in a solid solution, would usually lower the conductivity, and greatly if their masses differ widely.", "The conductivity is a mean over directions, for the perfect lattice as it is at 0 K, whether or not that survives to this temperature.", "The force constants were fitted to the forces in 44 randomly displaced supercells, with Born charges found by perturbation theory with r²SCAN.", "The strongest bonds set the cubic forces' share, which says little of a loosely held atom.", "The carriers' medians are weighted by the heat that each mode carries, and that of the free path needn't be the product of the other two. These medians follow whichever modes still carry the heat, so more scattering can raise them.", "Branches are counted from the lowest at each wavevector.", "The phonons' mesh has 729 wavevectors, and a listed mode's share of the heat is that of all its equivalent wavevectors together. The modes nearest Γ also stand for the longer waves that the mesh misses, so their shares, and those of the lowest frequencies, depend on the mesh.", "Tunnelling between branches is in the conductivity, and is left out of the shares of the heat and of the medians.", "Wavevectors q are in the reciprocal axes of the conventional cell.", "The values leave out spin–orbit coupling.", "The remaining notes are on the crystal's structure and ground state.", "Without spin–orbit coupling, a narrow gap in r²SCAN+rVV10 of a compound of Sb, Te, Hg or Tl can be too wide as well as too narrow.", "With spin–orbit coupling a gap in r²SCAN+rVV10 is usually too narrow, so it needn't be nearer the real one than the gap without."], "structure": {"origin_choice": 2, "cell": {"a": 11.193}, "sites": [["Zn", "8a", 0.125, 0.125, 0.125], ["Ir", "16d", 0.5, 0.5, 0.5], ["Te", "32e", 0.2634, 0.2634, 0.2634]], "relaxed_in": "r²SCAN+rVV10", "starting_structure": "a calculated one from the Open Quantum Materials Database"}, "values": {"conductivity_W_per_m_K": 6.3, "isotopically_pure_conductivity_W_per_m_K": 6.4, "conductivity_in_100_nm_grains_W_per_m_K": 3.2, "frequency_below_which_heat_is_carried_in_100_nm_grains_cm-1": {"50%": 48, "90%": 128}, "percent_of_heat_by_the_lowest_three_branches_in_100_nm_grains": 70, "lattice_thermal_diffusivity_mm2_per_s": 3.9, "isochoric_heat_capacity_MJ_per_m3_K": 1.64, "heat_carriers": {"median_free_path_nm": 92, "median_speed_km_per_s": 2.0, "median_lifetime_ps": 39, "percent_of_heat_capacity_that_carries_half_the_heat": 1.0}, "frequency_below_which_heat_is_carried_cm-1": {"50%": 36, "90%": 95}, "percent_of_heat_by_frequency_cm-1": {"0 to 20": 18, "20 to 40": 39, "40 to 60": 25, "60 to 80": 5, "80 to 100": 3, "100 to 120": 2, "120 to 140": 3, "over 140": 4}, "percent_of_heat_by_branch": {"1": 31, "2": 33, "3": 19, "4": 1, "5": 2, "6": 2, "7 to 42": 11}, "modes_that_carry_the_most_heat": [{"branch": 3, "at": "q = (1/9, 1/9, 1/9)", "equivalent_wavevectors": 8, "frequency_cm-1": 23, "speed_km_per_s": 4.0, "lifetime_ps": 100, "percent_of_heat": 6.2}, {"branch": 1, "at": "q = (1/9, 1/9, 1/9)", "equivalent_wavevectors": 8, "frequency_cm-1": 11, "speed_km_per_s": 2.0, "lifetime_ps": 300, "percent_of_heat": 4.5}, {"branch": 2, "at": "q = (1/9, 1/9, 1/9)", "equivalent_wavevectors": 8, "frequency_cm-1": 11, "speed_km_per_s": 2.0, "lifetime_ps": 300, "percent_of_heat": 4.5}, {"branch": 1, "at": "q = (1/3, 1/9, 1/9)", "equivalent_wavevectors": 24, "frequency_cm-1": 23, "speed_km_per_s": 2.2, "lifetime_ps": 80, "percent_of_heat": 3.2}, {"branch": 2, "at": "q = (2/9, 0, 0)", "equivalent_wavevectors": 6, "frequency_cm-1": 15, "speed_km_per_s": 2.2, "lifetime_ps": 240, "percent_of_heat": 3.1}, {"branch": 1, "at": "q = (2/9, 0, 0)", "equivalent_wavevectors": 6, "frequency_cm-1": 15, "speed_km_per_s": 2.2, "lifetime_ps": 240, "percent_of_heat": 3.1}, {"branch": 3, "at": "q = (2/9, 0, 0)", "equivalent_wavevectors": 6, "frequency_cm-1": 25, "speed_km_per_s": 3.7, "lifetime_ps": 80, "percent_of_heat": 2.9}, {"branch": 2, "at": "q = (1/3, 1/9, 1/9)", "equivalent_wavevectors": 24, "frequency_cm-1": 23, "speed_km_per_s": 2.0, "lifetime_ps": 86, "percent_of_heat": 2.9}], "heat_capacity_weighted_anharmonic_linewidth_percent_of_frequency": 1.0, "cubic_forces_at_classical_thermal_displacements_percent_of_harmonic": 21, "four_phonon_percent_of_heat_carrying_phonons_scattering": 8, "tunnelling_percent_of_conductivity": 3}, "ground_state": {"method": "r²SCAN+rVV10", "program": "dft", "energy_above_hull_meV_per_atom": 48, "magnetic_order": "none"}, "notes_on_the_results": {"notes": ["The conductivity would be 11% higher without four-phonon scattering, and 1% lower in the relaxation-time approximation.", "Our own correction for the longest sound waves, which phono3py's mesh samples poorly, gives 12% of the conductivity.", "The grains' walls are taken to scatter every phonon. The conductivity in grains includes 0.19 W/(m K) of tunnelling, which was calculated again with the walls' scattering added to the modes' widths.", "Tunnelling isn't calculated again for the mean values without four-phonon scattering and with one isotope of each element, but is held at 0.19 W/(m K).", "By the fitted force constants, the lowest optical mode at Γ is 70 cm⁻¹, with 53% of its kinetic energy on Ir and 47% on Te; and the lowest mode of the waves that double the cell, at L, is 42 cm⁻¹, moving the atoms mostly across the wavevector, with 54% of its kinetic energy on Te and 42% on Ir. A mode can be low because its atoms are heavy, so these shares needn't show which atom is held most loosely.", "A separate calculation of its harmonic spectrum, by frozen waves, found no imaginary mode at its own wavevectors."]}, "run_times": {"this_property": ["Drawing of randomly displaced supercells: 1 s on 4 vCPUs (AMD EPYC).", "r²SCAN+rVV10 single point, 48 runs: from 8 s (42 atoms, 4 k-points) to 55 s (70 atoms, 12 k-points) on 16 vCPUs (AMD EPYC), summing to 17 min.", "r²SCAN DFPT permittivity and Born charges with their ground state (14 atoms, 4×4×4 k-mesh, 6×6×6 k-mesh for the density and further k-points of its own for the field's response): 52 s on 16 vCPUs (AMD EPYC).", "phono3py and FourPhonon, phonon Boltzmann transport with three-phonon scattering and randomly sampled four-phonon processes, after a fit of force constants to given forces (14 atoms, 729 three-phonon q-points): 72 s on 16 vCPUs (Intel Xeon).", "Together these used 5.0 vCPU-hours."]}}